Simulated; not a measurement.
{"formula": "InSb", "space_group": "P6_3mc", "property": "point defect", "of": {"defect": "Sn on In's site"}, "method": {"name": "r²SCAN+rVV10 supercell at one k-point, searched from several starting structures in PBEsol, corrected for its size, and set against HSE06's band edges", "program": "VASP 6.6.1, with our DFT code for the band edges and the permittivity, and pydefect 0.10.1 for the correction", "known_error": "Twenty donors' levels were 0.15 eV from measured ones on average, but the seven deeper than 0.1 eV were 0.4 off and the worst 1.4; formation energies were 0.5 eV off for Schottky and Frenkel pairs, nearly all in halides, and a like calculation of neutral oxygen vacancies was 0.8 eV off."}, "notes": ["The remaining notes are on the crystal's structure and ground state.", "A real form can lie above another if it is made at high pressure or temperature. DFT can also misrank two forms, as r²SCAN puts rutile above anatase, and hcp Co above bcc.", "With spin–orbit coupling a gap in r²SCAN+rVV10 is usually too narrow, so it needn't be nearer the real one than the gap without."], "caution": "Some of these results are doubtful; see the notes after them.", "values": {"host_band_gap_eV": 0.37, "stable_charges": [1, 0], "transition_levels": [{"charges": "+1/0", "above_valence_band_eV": 0.37, "below_conduction_band_eV": 0.0, "kind": "shallow donor"}], "formation_energy_with_fermi_level_at_valence_band_top_eV": {"+1": -0.01, "0": 0.36}, "formation_energy_with_fermi_level_in_mid_gap_eV": 0.17, "growth_for_these_energies": {"favours_the_defect": "most", "chemical_potentials_from_elements_at_0_K_eV": {"Sn": 0.0, "In": -0.37}, "in_equilibrium_with": ["solid SnSb from the Materials Project"]}}, "structure": {"cell": {"a": 4.597, "c": 7.575}, "sites": [["In", "2b", "1/3", "2/3", 0], ["Sb", "2b", "1/3", "2/3", 0.3737]], "relaxed_in": "r²SCAN+rVV10", "starting_structure": "a calculated one from the Materials Project"}, "ground_state": {"method": "r²SCAN+rVV10", "program": "our DFT code", "energy_above_hull_meV_per_atom": 9, "magnetic_order": "none"}, "notes_on_the_results": {"notes": ["Charges from +1 to −1 were calculated, in a supercell of 48 atoms whose images lie 11.9 Å apart. There, at one mean-value k-point, away from Γ, VASP relaxed ten defect structures with PBEsol, and then, with r²SCAN+rVV10, the best at each charge that the defect held. A relaxation stops, often at its first step in the second functional, once it is predicted to gain under 4 meV more in the first or 8 meV in the second, and that gain is counted. One that runs out of steps may have up to 50 meV left. The size correction (after Kumagai and Oba) uses a static permittivity of 14.0 to 15.3 by axis, from our DFT code's perturbation theory with r²SCAN. That functional gives this crystal a direct gap of only 0.14 eV, so the permittivity is a rough one, from a coarse k-mesh that avoids the points of high symmetry.", "Aligned by the mean electrostatic potential, HSE06's valence-band top lies 0.12 eV below r²SCAN+rVV10's, and its conduction-band bottom 0.11 eV above r²SCAN+rVV10's, whose gap is 0.13 eV with the supercell's settings. Spin–orbit coupling is left out, and may narrow that gap by up to a few tenths of an eV. Unless it is said below, a deep level stays put while those edges move, so its depth changes by that edge's shift.", "The level (+1/0) is shallow: no deeper state of its electron was found by a search that began in PBEsol, and a hydrogen-like model with a calculated band mass of 0.047 free-electron masses binds it by under 0.01 eV.", "At a charge of +1, it has 4 Sb at 2.84 Å, where In had 4 Sb at 2.82 Å.", "With the Fermi level at the valence-band top, the formation energy is 1.63 eV at a charge of −1. By these runs that charge is never stable, and in a larger cell the defect may not keep it.", "With the Fermi level less than 0.01 eV above the valence-band top its energy is below zero, so it would form until it had pushed the Fermi level back.", "With so narrow a gap in r²SCAN the bands are far from parabolic, so the band mass is rough, and so is a shallow level's depth. Only the nearest neighbours are listed, so longer bonds may be left out.", "The remaining notes are on the crystal's structure and ground state.", "The crystal lies 9 meV per atom above another structure of this formula, a measured one (COD 9008853) in space group F-43m.", "In r²SCAN+rVV10, a gap as narrow as this crystal's is often half the real one, or less."]}, "run_times": {"this_property": ["Our DFT code, r²SCAN single point, 2 runs (4 atoms): 12 s (75 k-points) and 14 s (320 k-points) on 4 vCPUs (Intel Xeon).", "Our DFT code, r²SCAN single point with band energies, 3 runs (4 atoms, 196 k-points): from 5 s (bands at 4 k-points) to 25 s (bands at 90 k-points) on 4 vCPUs, summing to 43 s.", "Our DFT code, HSE06 single point (4 atoms, 144 k-points): 15 s on 16 vCPUs (AMD EPYC).", "Our DFT code, HSE06 single point with band energies, 2 runs (4 atoms, 144 k-points, bands at 3 k-points): 29 to 39 s each on 16 vCPUs.", "Our DFT code, r²SCAN DFPT permittivity and Born charges with their ground state (4 atoms, 75 k-points): 98 s on 4 vCPUs (AMD EPYC).", "Our DFT code, r²SCAN DFPT Γ-point phonons with their ground state (4 atoms, 75 k-points): 3.7 min on 4 vCPUs (AMD EPYC).", "pydefect, finite-size charge corrections, 9 runs: 2 to 3 s each on 4 vCPUs (AMD EPYC), summing to 20 s.", "Its runs, timed or not, include those on the perfect crystal, and any on an element, but not those behind its hull of competing phases."]}}